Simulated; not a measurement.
{"reaction": "Si(tBu)(OMe)3 → Si(OMe)3 + tBu", "what": "Loss of tBu from (tert-butyl)trimethoxysilane as a radical, in the gas", "ligands": {"tBu": "tert-butyl", "OMe": "methoxo"}, "about": "Each species is calculated as one uncharged molecule in vacuum, in its lowest form found, whatever its form in a real solid, liquid or vapour. Molecules are chosen to fill series, and some have never been made.", "series": ["Loss of tBu from M(tBu)(OMe)3 as a radical, in the gas", "Loss of X from Si(OMe)3X as a radical, in the gas", "Loss of tBu from Si(tBu)Z3 as a radical, in the gas"], "method": {"program": "The DFT code, in Gaussian basis sets, with all electrons and scalar relativity (X2C).", "structures": "Shapes, conformers and spins were searched with the learned potential OrbMol-v2. The lowest few of each spin were then relaxed in PBE0-D3(BJ), which also gave the harmonic vibrations. That used x2c-TZVPPall on C and H, and the energies' basis on other atoms.", "energies": "Single points on those structures, each with a search for lower electronic states, in x2c-TZVPPall (quadruple zeta from K on) with added diffuse functions, and with no counterpoise correction. Open shells are unrestricted, and so is a singlet where that lowers it. Each species has the spin that is lowest in ωB97M-V, which is the main method. ωB97M(2) is a double hybrid.", "CCSD(T)": "On restricted Hartree–Fock orbitals, in x2c-TZVPPall, plus MP2's change on going to x2c-QZVPPall with added diffuse functions. Hf to Hg instead have cc-pwCVTZ-PP and cc-pwCVQZ-PP, with core potentials. The valence is correlated, with any shells just under it, and the rest is frozen. It isn't extrapolated to a complete basis.", "thermal_terms": "An ideal gas at 1 bar, of rigid rotors with PBE0-D3(BJ)'s unscaled harmonic vibrations. The entropy of modes under about 100 cm⁻¹ is damped by Grimme's formula. Only one conformer counts, so entropies and free energies of floppy molecules are rough. All the methods share these terms, and the spin–orbit shift.", "charges_and_bond_orders": "Intrinsic charges and spin populations come from the DFT code's own form of intrinsic atomic orbitals, and bond orders are Wiberg–Mayer indices in similar orbitals.", "spin_orbit_coupling": "Only degenerate radicals' first-order lowering is counted, from their PBE0 orbitals, or for a free atom from the DFT code's built-in PBE atom."}, "check_against_measurements": "On 36 measured main-group bond enthalpies (nearly all to H, halogens or alkyls, and none of them to Ga or In), ωB97M-V is off by a mean of 10 kJ/mol (3.1%), and passes the marks that were set beforehand. Its changes between like molecules are 18% off, and 40 of the 40 clear ones have the right sign. The other methods' mean errors are PBE0-D3(BJ) 4.7% on 39, r²SCAN-D4 5.4% on 39, ωB97M(2) 3.3%, CCSD(T) 3.3% on 38. Cases that the two ωB97M functionals were probably fitted to don't count for those.", "check_of_the_search": "Of 139 random reactions that were searched again, with 2.5 times the effort and other random starts, 0 of 263 species and 2 of 32 saddles came out over 4 kJ/mol lower. The largest fall in a barrier was 41 kJ/mol (13%). The reaction enthalpies moved by a mean of 0.1 kJ/mol (0.04%). That leaves out 1 whose repeat hadn't ended.", "products_less_reactants": {"enthalpy_at_298_K_kJ_per_mol": {"ωB97M-V": 372.4, "PBE0-D3(BJ)": 339.7, "r²SCAN-D4": 321.0, "ωB97M(2)": 371.0, "CCSD(T)": 368.7}, "agreement": "The 5 values agree on its sign. They span 51 kJ/mol, or 14% of ωB97M-V's.", "its_parts_kJ_per_mol": {"ωB97M-V electronic energy": 384.9, "spin–orbit shift": 0.0, "PBE0-D3(BJ) zero-point energy": -16.1, "heating to 298 K": 3.7}, "PBE0-D3(BJ)_entropy_at_298_K_J_per_mol_K": 205, "ωB97M-V_Gibbs_energy_at_1_bar_kJ_per_mol": {"298 K": 311, "500 K": 270, "700 K": 229}, "D3(BJ)_dispersion's_part_of_PBE0's_value_kJ_per_mol": 24.2}, "the_broken_bond_in_PBE0-D3(BJ)": {"ligand": "tBu", "distances_Å": {"Si–C": 1.867}, "bond_order": 0.79, "relaxed_force_constant_N_per_m": 289, "ligand's_intrinsic_charge_e": -0.28, "ligand's_Bader_charge_e": -0.68, "electronic_energy_to_part_the_unrelaxed_fragments_kJ_per_mol": 400, "their_relaxation_afterwards_kJ_per_mol": {"the rest": -11, "the ligand": -38}}, "ceilings_on_the_rate": {"method": "A rough ceiling, as no path was searched: the equilibrium constant, times the rate at which the two products would rejoin if every collision of hard spheres 5 Å across did so, and at most kT/h. A barrier to rejoining, a change of spin or the need to line up makes the real rate lower, perhaps by powers of ten. It's the forward rate alone, in the high-pressure limit, so a small molecule at a reactor's pressure can be far slower, and a surface far faster. The rates aren't checked against measurements, and an error of 10 kJ/mol changes one 8-fold at 300 °C. The methods share their entropies, whose error can be tenfold too, and isn't in the spread.", "200 °C": {"log10_of_the_rate_per_s": {"ωB97M-V": -20.6, "PBE0-D3(BJ)": -17.0, "r²SCAN-D4": -14.9, "ωB97M(2)": -20.4, "CCSD(T)": -20.2}, "spread_across_methods_in_powers_of_ten": 5.7, "in_ωB97M-V": {"set_by": "the products' parting", "ΔH_kJ_per_mol": 371, "log10_of_the_prefactor_of_exp(−ΔH/RT)_per_s": 20.4}}, "300 °C": {"log10_of_the_rate_per_s": {"ωB97M-V": -13.5, "PBE0-D3(BJ)": -10.5, "r²SCAN-D4": -8.8, "ωB97M(2)": -13.3, "CCSD(T)": -13.1}, "spread_across_methods_in_powers_of_ten": 4.7, "in_ωB97M-V": {"set_by": "the products' parting", "ΔH_kJ_per_mol": 370, "log10_of_the_prefactor_of_exp(−ΔH/RT)_per_s": 20.3}}, "400 °C": {"log10_of_the_rate_per_s": {"ωB97M-V": -8.5, "PBE0-D3(BJ)": -5.9, "r²SCAN-D4": -4.5, "ωB97M(2)": -8.4, "CCSD(T)": -8.2}, "spread_across_methods_in_powers_of_ten": 4.0, "in_ωB97M-V": {"set_by": "the products' parting", "ΔH_kJ_per_mol": 369, "log10_of_the_prefactor_of_exp(−ΔH/RT)_per_s": 20.1}}}, "species": [{"species": "Si(tBu)(OMe)3", "name": "(tert-butyl)trimethoxysilane", "formula": "C7H18O3Si", "spin": "singlet", "starts_relaxed": {"by the learned potential": 32, "by DFT, until clearly higher": 3}, "in_PBE0-D3(BJ)": {"bonds_to_the_centre": [{"ligand": "tBu", "count": 1, "distances_Å": {"Si–C": 1.867}, "bond_order": 0.79, "relaxed_force_constant_N_per_m": 289, "ligand's_intrinsic_charge_e": -0.28}, {"ligand": "OMe", "count": 2, "distances_Å": {"Si–O": 1.631}, "bond_order": 0.79, "relaxed_force_constant_N_per_m": 471, "ligand's_intrinsic_charge_e": -0.45}, {"ligand": "OMe", "count": 1, "distances_Å": {"Si–O": 1.642}, "bond_order": 0.76, "relaxed_force_constant_N_per_m": 450, "ligand's_intrinsic_charge_e": -0.46}], "angles_degrees": {"C–Si–O": [107, 109, 115], "O–Si–O": [105, 109, 113]}, "centre's_charge_e": {"intrinsic": 1.65, "Bader": 3.15}, "dipole_moment_D": 1.63, "highest_filled_level_eV": -7.54, "orbital_gap_eV": 7.32, "zero_point_energy_kJ_per_mol": 657.7, "entropy_at_298_K_J_per_mol_K": 535, "strongest_harmonic_infrared_bands_[cm⁻¹,km/mol]": [[1142, 168], [1153, 246], [1164, 196], [1218, 280], [3020, 173]], "atoms_Å": "Si 0.000 0.000 0.000; C 1.088 2.116 1.452; C 0.957 0.593 1.489; C 0.213 0.171 2.757; C 2.351 -0.038 1.477; H 0.114 2.611 1.494; H 1.664 2.460 2.319; H 1.602 2.455 0.551; H 0.117 -0.915 2.821; H 0.761 0.513 3.642; H -0.790 0.600 2.799; H 2.298 -1.128 1.503; H 2.914 0.253 0.587; H 2.916 0.293 2.355; C -1.066 -2.454 -0.509; O -0.064 -1.629 0.036; H -2.052 -1.989 -0.435; H -0.860 -2.674 -1.561; H -1.076 -3.395 0.043; C -2.014 1.770 -0.413; O -1.567 0.489 -0.046; H -2.946 1.672 -0.974; H -1.286 2.297 -1.037; H -2.212 2.377 0.475; C 0.473 0.187 -2.638; O 0.785 0.574 -1.321; H 1.023 0.829 -3.327; H 0.765 -0.851 -2.824; H -0.597 0.291 -2.851"}}, {"species": "Si(OMe)3", "name": "trimethoxosilicon", "formula": "C3H9O3Si", "spin": "doublet", "⟨S²⟩_in_ωB97M-V": 0.751, "starts_relaxed": {"by the learned potential": 32, "by DFT, until clearly higher": 2}, "in_PBE0-D3(BJ)": {"bonds_to_the_centre": [{"ligand": "OMe", "count": 3, "distances_Å": {"Si–O": 1.635}, "bond_order": 0.82, "relaxed_force_constant_N_per_m": 456, "ligand's_intrinsic_charge_e": -0.45}], "angles_degrees": {"O–Si–O": [108]}, "centre's_charge_e": {"intrinsic": 1.34, "Bader": 2.45}, "centre's_intrinsic_spin_population": 0.73, "dipole_moment_D": 0.55, "highest_filled_level_eV": -5.62, "orbital_gap_eV": 3.81, "zero_point_energy_kJ_per_mol": 335.6, "entropy_at_298_K_J_per_mol_K": 427, "strongest_harmonic_infrared_bands_[cm⁻¹,km/mol]": [[823, 181], [1141, 726], [1209, 246], [3029, 204], [3098, 80]], "atoms_Å": "Si 0.000 0.000 0.000; C 1.445 -1.307 1.879; O 1.193 -0.985 0.527; H 1.682 -0.411 2.458; H 2.299 -1.983 1.908; H 0.588 -1.808 2.337; C 0.248 -0.805 -2.572; O 0.193 0.224 -1.608; H 0.373 -0.341 -3.551; H 1.093 -1.473 -2.386; H -0.674 -1.394 -2.581; C -0.594 2.602 0.453; O 0.165 1.447 0.743; H -0.453 2.915 -0.584; H -1.661 2.433 0.629; H -0.255 3.400 1.113"}}, {"species": "tBu", "name": "tert-butyl radical", "formula": "C4H9", "smiles": "C[C](C)C", "spin": "doublet", "⟨S²⟩_in_ωB97M-V": 0.754}], "run_times": ["search over shapes, conformers and spins, with the learned potential OrbMol-v2, 3 runs (13 to 29 atoms): 9 to 172 s each on 4 vCPUs (AMD EPYC).", "PBE0-D3(BJ) relaxations and vibrations, in the DFT code (29 atoms): 192 s on 16 vCPUs (AMD EPYC).", "single points in four functionals, with PBE0's charges and bond orders, in the DFT code (29 atoms): 117 s on 16 vCPUs (AMD EPYC).", "PBE0-D3(BJ) relaxations and vibrations, in the DFT code (16 atoms): 60 s on 8 vCPUs (AMD EPYC).", "single points in four functionals, with PBE0's charges and bond orders, in the DFT code (16 atoms): 38 s on 8 vCPUs (AMD EPYC).", "PBE0-D3(BJ) relaxations and vibrations, in the DFT code (13 atoms): 42 s on 4 vCPUs (AMD EPYC).", "single points in four functionals, with PBE0's charges and bond orders, in the DFT code (13 atoms): 39 s on 4 vCPUs (AMD EPYC).", "CCSD(T) in a triple-zeta basis, and MP2 in a quadruple-zeta one, in the DFT code (29 atoms): 36 s on one H200.", "CCSD(T) in a triple-zeta basis, and MP2 in a quadruple-zeta one, in the DFT code (16 atoms): 532 s on 16 vCPUs (AMD EPYC).", "CCSD(T) in a triple-zeta basis, and MP2 in a quadruple-zeta one, in the DFT code (13 atoms): 83 s on 8 vCPUs (AMD EPYC).", "PBE0-D3(BJ) single points of the two unrelaxed fragments, in the DFT code (16 atoms): 7 s on 8 vCPUs (AMD EPYC)."]}